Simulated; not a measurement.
{"formula": "RuRh2Ga4", "space_group": "I4/mmm", "property": "electric field gradients and quadrupole couplings", "method": {"name": "r²SCAN", "program": "dft", "known_error": "In our tests on 74 crystals, 83 quadrupole couplings of various elements lay typically 10% from the measured ones, and within 25% four times in five, though small ones can be far off."}, "notes": ["The gradients are for atoms at rest. Vzz is the tensor's principal value of largest size. A coupling is the size of eQVzz/h, for the isotope's tabulated quadrupole moment Q (Stone, IAEA, INDC(NDS)-0833, 2021)."], "caution": "Some of these results are doubtful; see the notes after them.", "values": {"sites": {"Ru": {"Vzz_1e21_V_per_m2": -2.88, "asymmetry": 0.0, "isotope": "101Ru", "quadrupole_coupling_size_MHz": 32.1, "highest_NQR_line_MHz": 9.62}, "Rh": {"Vzz_1e21_V_per_m2": -3.89, "asymmetry": 0.36}, "Ga": {"Vzz_1e21_V_per_m2": 9.24, "asymmetry": 0.41, "Vzz_axis": "at 67° to its shortest bond (to Rh)", "isotope": "69Ga", "quadrupole_coupling_size_MHz": 38.2, "highest_NQR_line_MHz": 19.6}}}, "structure": {"cell": {"a": 5.904, "c": 5.979}, "sites": [["Ru", "2a", 0, 0, 0], ["Rh", "4c", 0, 0.5, 0], ["Ga", "8f", 0.25, 0.25, 0.25]], "relaxed_in": "r²SCAN", "starting_structure": "a calculated one from the Alexandria database"}, "ground_state": {"method": "r²SCAN", "program": "dft", "energy_above_hull_meV_per_atom": 54, "magnetic_order": "none"}, "notes_on_the_results": {"notes": ["By Löwdin's projections, Ga's p orbital along the axis of Vzz holds 0.60 electrons, and the two across it 0.74 each on average. These counts move charge from anions to cations, so they compare only between sites with like neighbours, and to about 0.03 electron. In our tests an imbalance of under 0.2 electron followed the gradient poorly.", "At Ru and Rh, a coarser mesh of k-points may change the gradient by up to a quarter, or by 0.04 × 10²¹ V/m² where it is small."]}, "run_times": {"this_property": ["r²SCAN single point with electric field gradients (7 atoms, 16×16×16 k-mesh): 13 s on 16 vCPUs (AMD EPYC).", "r²SCAN single point with electric field gradients (7 atoms, 1,944 k-points): 21 s on 4 vCPUs (AMD EPYC).", "r²SCAN single point (7 atoms, 864 k-points): 16 s on 4 vCPUs (AMD EPYC).", "Together these used 5.9 vCPU-minutes."]}}